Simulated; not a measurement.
{"formula": "CdTe", "space_group": "R-3m", "property": "refractive index and optical absorption", "method": {"name": "r²SCAN with spin–orbit coupling, by independent particles, with the shift that would give HSE06's gap without the coupling, and without excitons, local fields or phonons", "program": "dft", "known_error": "In our tests it missed 15 measured gaps of compounds of Tl, Pb or Bi by 0.4 eV on average, mostly too low, and eight refractive indices were 4% too high."}, "notes": ["Each transition is smeared by 0.1 eV, which limits how well an onset is placed.", "Local fields would lower the index and the absorption most for light polarised perpendicular to its layers. In our tests on four layered semiconductors, that index less the one within the layers was 0.2 to 0.6 too high, so a large birefringence may be half the real one, and a small one many times too small or of the wrong sign.", "The onsets share the error of HSE06's gap. In our tests on 150 semiconductors to which it gave 1 to 4 eV, HSE06 missed the measured gap by 0.3 eV on average, and was up to about 1 eV too narrow in ionic ones.", "The remaining notes are on the crystal's structure and ground state.", "The gap in r²SCAN+rVV10 is typically 20 to 30% too narrow, by our tests.", "With spin–orbit coupling a gap in r²SCAN+rVV10 is usually too narrow, so it needn't be nearer the real one than the gap without."], "caution": "Some of these results are doubtful; see the notes after them.", "structure": {"cell": {"a": 4.608, "c": 24.044}, "sites": [["Cd", "6c", 0, 0, 0.2091], ["Te", "6c", 0, 0, 0.084]], "relaxed_in": "r²SCAN+rVV10", "starting_structure": "a calculated one from the Alexandria database"}, "values": {"refractive_index_at_long_wavelengths": 2.61, "electronic_permittivity": 6.8, "refractive_index_at_589_nm": 3.07, "refractive_index_at_589_nm_by_polarisation": {"across c": 3.15, "along c": 2.91}, "birefringence_at_long_wavelengths": 0.061, "birefringence_at_589_nm": 0.237, "abbe_number": null, "onset_of_direct_absorption_at_1_per_μm_eV": 2.05, "onset_above_band_gap_eV": 0.55, "onset_of_direct_absorption_at_10_per_μm_eV": 2.58, "direct_absorption_at_589_nm_per_μm": 1.5, "efficiency_of_an_ideal_solar_cell_0.5_μm_thick_by_direct_absorption_percent": 16.2}, "measured": ["Measured on CdTe (F-43m): electronic permittivity 7.2 (optical dielectric constant).", "Measured on CdTe (phase not stated): electronic permittivity 7.2 (single crystal, 80 K, polished on pitch, infrared reflectivity).", "Measured on CdTe (zincblende, F-43m): electronic permittivity 7.18.", "Measured on CdTe (F-43m): refractive index 2.67 (below the gap).", "Measured on CdTe (zincblende, F-43m): refractive index 2.84 (single crystal, at 1000 nm).", "Measured on CdTe (F-43m): refractive index 2.67 (infrared).", "Measured on CdTe (F-43m): refractive index 2.6 (approximate).", "Measured on CdTe (zincblende, F-43m): refractive index 2.7 (298 K).", "Measured on CdTe (F-43m): refractive index 2.8 (single crystal)."], "ground_state": {"method": "r²SCAN+rVV10", "program": "dft", "energy_above_hull_meV_per_atom": 118, "magnetic_order": "none"}, "notes_on_the_results": {"notes": ["Every transition is moved up by 0.40 eV, which without the coupling would make the least direct gap 1.78 eV, as in HSE06. The coupling narrows r²SCAN's least direct gap by 0.27 eV, to 1.11 eV, which the shift makes 1.52 eV. It narrows r²SCAN's band gap by 0.19 eV, and the same change turns the 1.69 eV in HSE06 into 1.50 eV.", "Direct absorption that is under 1 per μm, but can still matter in a thick piece, begins at the least direct gap of 1.52 eV. The absorption at 589 nm is rough: near that height above the edge, a sum on this k-mesh without the coupling is up to 60% off the converged absorption. The absorption that is given below without the coupling is the converged one.", "Some polarisation reaches 1 per μm at 1.97 eV, and at 2.08 eV all of them do, a spread of 0.10 eV. By axis, it is first reached at 2.08 eV across c and 1.97 eV along c.", "Up to 9 eV, the mean ε₂, smoothed by 0.1 eV, has peaks of 12 at 4.7 eV and 9.5 at 6.3 eV.", "Light of 589 nm lies above the direct gap, so the index there is the real part of a complex one, which we haven't tested and which can change fast with the wavelength. The mean index rises by 0.2543 from 656 to 486 nm, for an Abbe number of 8.2, which doesn't count, since the crystal absorbs at or near those wavelengths.", "Sunlight (AM1.5G) offers 29.1 mA/cm² above the band gap of 1.50 eV, of which a film 500 nm thick on a mirror, with no reflection at its front, absorbs 14.9. With only the radiative loss of a perfect absorber with that gap, a film's efficiency would be 16.2%.", "Without the coupling, by the same functional and shift, absorption would reach 1 per μm at 2.28 eV, which is 0.59 eV above its band gap of 1.69 eV; the spread between polarisations would be 0.18 eV; at 589 nm the absorption would be 0.12 per μm and the index 2.98; a film's efficiency would be 13.3%.", "The remaining notes are on the crystal's structure and ground state.", "The crystal lies 118 meV per atom above another structure of this formula, a measured one (COD 9008840) in space group F-43m."]}, "run_times": {"this_property": ["r²SCAN single point, 2 runs (4 atoms): 6 s (64 k-points) and 8 s (256 k-points) on 4 vCPUs (Intel Xeon).", "r²SCAN single point with band energies, 2 runs (4 atoms, 64 k-points): 5 s (bands at 6 k-points) and 9 s (bands at 48 k-points) on 4 vCPUs (Intel Xeon).", "HSE06 single point with band energies (4 atoms, 108 k-points, bands at 1 k-point): 15 s on 16 vCPUs (Intel Xeon).", "r²SCAN+SOC single point with band energies (4 atoms, 64 k-points, with a search for the band edges over many further k-points): 9 s on 16 vCPUs (Intel Xeon).", "r²SCAN+SOC single point with independent-particle optics (4 atoms, 108 k-points, 13,500-point k-mesh for the optics, 52 empty bands): 26 min on 16 vCPUs (Intel Xeon).", "r²SCAN single point with independent-particle optics (4 atoms, 108 k-points, 13,500-point k-mesh for the optics, 26 empty bands): 2.1 min on 16 vCPUs (Intel Xeon).", "r²SCAN single point with independent-particle optics (4 atoms, 108 k-points, 26 empty bands, k·p interpolation between the k-points): 3.7 min on 4 vCPUs (Intel Xeon).", "Together these used 7.9 vCPU-hours."]}}